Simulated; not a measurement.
{"material": "amorphous SiO₂/largely crystalline HfO₂ with an oxide layer of 75% Mg and 25% Li", "family": "dipole layers between amorphous silica and largely crystalline hafnia", "design": {"dopant": "Mg", "codopant": "Li", "share": 25}, "added_cations_1e14_per_cm2": {"Li": 1.81, "Mg": 5.44}, "method": "Learned potentials made this structure. NEP89 quenched the two films, and PET-MAD relaxed them, and then, with every mass set to 25 u, melted the middle of the stack at 5000 K, held it at 3200 K for 4.5 ps, cooled it to 1400 K in 9 ps and then to 100 K, and relaxed it. r²SCAN at 500 eV (PAW, Γ point, dipole correction) then relaxed it for up to 12 steps, towards 0.12 eV/Å. Atoms tagged 0 stayed where the potentials put them, and those tagged 2 moved as one body. The undoped stacks' and crystalline oxides' values were calculated beforehand in the DFT code, with the same PAW files. A threshold shift is the vacuum step of a blank, which is the same stack with a layer of HfO₂, less this stack's.", "check_against_measurements": "This method missed its check: for six elements, differences between mean shifts were 0.32 V off, where 0.25 was allowed and predicting no change gives 0.44. That supports a large change's direction, and not its size. The other quantities are unchecked. No measured shift was compared for Li.", "limits": "There is no silicon channel, gate metal or fixed charge, and the layer was put at the interface by hand. The potentials have no explicit long-range electrostatics. PET-MAD's energies favour large dipoles more than r²SCAN's do, so it probably exaggerates differences between layers. The slab's free faces can set its gap. The melt's height is fixed by an assumed volume for each oxide, which the added thickness mostly repeats.", "note": "This is one small glass. Its step scatters from glass to glass by 0.6 to 1.2 V, depending on the layer, so only the mean of many is a prediction. A state's shares are as the DFT code divides it among the atoms, and another division would give other shares.", "zero_of_the_shifts": "The blank only adds HfO₂ to HfO₂, which should shift nothing, yet its vacuum step lies 0.26 ± 0.05 V from that of the stack with no layer, for an unknown cause. So the zero of these shifts is unsure by about that much, and those from the blank were mostly more negative than the measured ones.", "threshold_shift_of_all_cells_V": {"mean": -0.521, "standard_error": 0.086, "cells": 126, "mean_from_the_stack_with_no_layer": -0.262}, "r2SCAN": {"vacuum_step_hafnia_less_silica_eV": -1.992, "slab_gap_eV": 2.894, "highest_filled_state_shares": {"Si": 0.04, "O": 0.95, "Hf": 0.0, "Li": 0.0, "Mg": 0.01}, "lowest_empty_state_shares": {"Si": 0.0, "O": 0.39, "Hf": 0.61, "Li": 0.0, "Mg": 0.0}, "threshold_shift_V": 0.08, "largest_force_left_eV_per_angstrom": 0.713, "dopants": {"Li": {"effective_coordination_number": 3.12, "oxygen_bond_angstrom": 2.0, "share_of_its_oxygens_on_Si": 1.0, "share_of_its_oxygens_on_Hf": 0.0}, "Mg": {"effective_coordination_number": 4.15, "oxygen_bond_angstrom": 2.007, "share_of_its_oxygens_on_Si": 0.79, "share_of_its_oxygens_on_Hf": 0.42}}, "Si_O_Si_bridges": 34, "oxygens_on_one_Si": 28, "O_O_bonds": 0}, "structure_from_the_learned_potentials": {"cell_angstrom": [10.5, 10.5, 28.0], "elements": "Si Si O O O O Si Si O Si Si Si O O Si O O O O O Si Si Si O Si Si O O Si Si O Si O O O O O Si Si O O O O O O O O O O O Si O Si O O O Si O O O Si O O O O O O O O Si Si O O O O O O O O Hf Hf O Hf Hf O O Hf O O Hf Hf O O O Hf O O O O O O O Hf O O Hf Hf Hf Hf O O Hf Hf O O O Hf Hf O O O O O O Hf O O Hf Hf O O O O Hf O O Hf O O O Hf O Hf O Li Mg O Mg Mg Li Mg O Mg O Mg O O O O", "tags": "010100010111011111010101011000001110111100011011101101011010000110011010122222112222222112211212121211111112222112212221112122121212211111221111111111111111111", "positions_angstrom": [[0.085, 1.847, 6.362], [1.083, 8.156, 9.464], [5.733, 1.923, 9.025], [2.241, 5.274, 14.711], [9.48, 2.924, 5.731], [9.494, 8.159, 6.302], [8.336, 3.964, 6.358], [2.811, 10.107, 11.521], [6.788, 7.422, 6.072], [2.167, 3.791, 15.493], [6.874, 1.247, 9.866], [5.127, 9.07, 16.369], [6.843, 3.628, 5.783], [4.107, 10.247, 10.568], [9.22, 7.643, 12.254], [3.31, 2.67, 15.32], [7.787, 7.398, 16.837], [0.971, 3.751, 12.236], [8.656, 5.58, 6.254], [8.711, 8.32, 13.739], [0.212, 9.227, 6.653], [10.097, 3.151, 11.545], [4.4, 2.756, 8.63], [9.868, 1.624, 11.339], [8.275, 7.118, 6.734], [5.434, 9.304, 10.482], [1.634, 9.133, 10.735], [4.267, 8.167, 5.291], [3.259, 9.254, 6.041], [3.869, 7.798, 8.409], [1.657, 8.867, 5.93], [5.261, 3.991, 6.044], [9.042, 3.868, 12.543], [5.997, 9.044, 11.941], [0.23, 10.202, 13.59], [4.216, 2.88, 5.419], [4.412, 2.709, 12.475], [5.963, 2.81, 12.44], [1.584, 6.628, 15.447], [3.552, 3.27, 9.845], [1.594, 2.156, 5.813], [10.28, 0.24, 6.166], [2.362, 7.375, 8.837], [4.927, 8.006, 9.644], [1.999, 0.956, 11.682], [8.092, 7.309, 8.354], [8.344, 1.503, 9.259], [6.571, 2.296, 13.861], [6.33, 1.431, 16.24], [3.715, 9.208, 7.612], [7.139, 5.668, 12.838], [6.685, 10.109, 9.746], [5.203, 6.975, 5.97], [1.666, 0.497, 16.463], [8.313, 3.641, 7.939], [9.262, 8.994, 11.372], [9.42, 9.677, 14.425], [0.012, 2.103, 7.964], [10.488, 7.11, 9.896], [4.516, 6.73, 7.41], [3.172, 1.799, 6.09], [5.078, 5.465, 5.344], [3.427, 1.845, 7.701], [0.605, 3.428, 15.431], [9.753, 3.826, 10.001], [3.462, 0.288, 5.534], [4.916, 3.97, 7.657], [3.742, 9.719, 15.939], [6.748, 1.711, 11.421], [9.313, 2.744, 8.832], [7.451, 1.588, 14.976], [0.502, 9.185, 8.272], [10.108, 9.271, 15.797], [4.37, 4.163, 20.896], [1.894, 2.407, 22.654], [4.702, 5.912, 22.708], [9.952, 2.405, 22.709], [1.894, 5.91, 22.655], [5.983, 8.846, 15.039], [9.252, 6.001, 17.22], [3.26, 9.409, 21.181], [7.142, 9.411, 22.653], [5.848, 7.658, 22.283], [0.596, 4.154, 22.284], [4.37, 0.66, 20.897], [1.842, 7.66, 20.695], [0.595, 7.656, 22.282], [10.407, 6.614, 12.702], [8.288, 2.575, 19.017], [0.598, 0.655, 22.284], [8.51, 9.408, 21.181], [10.477, 4.531, 17.954], [8.089, 4.27, 17.072], [9.622, 0.657, 20.896], [4.614, 2.42, 16.894], [7.093, 7.656, 20.695], [0.016, 6.168, 15.557], [1.894, 9.408, 22.654], [0.567, 9.608, 18.743], [7.144, 5.911, 22.655], [8.098, 0.179, 14.361], [3.071, 9.371, 19.003], [6.821, 4.149, 18.609], [8.045, 6.555, 11.654], [5.801, 2.314, 18.607], [1.65, 7.884, 18.667], [1.629, 3.842, 18.692], [3.259, 5.912, 21.181], [5.845, 0.658, 22.283], [4.702, 9.408, 22.708], [7.14, 2.408, 22.653], [4.099, 5.842, 17.543], [10.224, 4.906, 13.708], [9.953, 5.906, 22.706], [1.842, 4.159, 20.698], [8.05, 9.303, 19.048], [8.509, 2.406, 21.182], [8.51, 5.906, 21.181], [4.7, 2.412, 22.709], [10.351, 7.359, 18.091], [3.165, 2.297, 18.686], [8.131, 5.989, 19.042], [9.62, 4.154, 20.897], [5.6, 5.896, 18.899], [3.26, 2.411, 21.181], [7.092, 0.658, 20.697], [0.582, 2.148, 18.463], [5.845, 4.16, 22.284], [9.494, 2.686, 17.17], [7.09, 4.16, 20.698], [5.024, 7.549, 17.082], [1.842, 0.661, 20.696], [9.621, 7.657, 20.894], [6.762, 7.663, 18.554], [2.35, 6.966, 16.867], [2.794, 5.88, 19.095], [7.163, 0.716, 18.462], [5.289, 4.258, 16.964], [4.371, 7.66, 20.894], [9.952, 9.406, 22.708], [1.883, 0.535, 18.4], [8.793, 0.732, 17.376], [1.942, 9.858, 14.82], [5.924, 9.679, 17.702], [7.352, 10.302, 12.407], [9.517, 9.333, 17.625], [6.026, 6.655, 13.475], [7.296, 7.372, 14.873], [8.948, 6.043, 9.675], [8.422, 8.869, 9.492], [0.169, 10.471, 11.6], [6.503, 4.349, 12.167], [2.776, 2.799, 11.515], [1.844, 7.921, 14.586], [4.971, 8.371, 13.385], [2.664, 4.313, 17.018], [8.728, 2.45, 15.362], [3.206, 9.526, 13.021], [8.214, 5.599, 14.122]]}, "structure_after_r2SCAN": {"cell_angstrom": [10.5, 10.5, 28.0], "elements": "Si Si O O O O Si Si O Si Si Si O O Si O O O O O Si Si Si O Si Si O O Si Si O Si O O O O O Si Si O O O O O O O O O O O Si O Si O O O Si O O O Si O O O O O O O O Si Si O O O O O O O O Hf Hf O Hf Hf O O Hf O O Hf Hf O O O Hf O O O O O O O Hf O O Hf Hf Hf Hf O O Hf Hf O O O Hf Hf O O O O O O Hf O O Hf Hf O O O O Hf O O Hf O O O Hf O Hf O Li Mg O Mg Mg Li Mg O Mg O Mg O O O O", "tags": "010100010111011111010101011000001110111100011011101101011010000110011010122222112222222112211212121211111112222112212221112122121212211111221111111111111111111", "positions_angstrom": [[0.085, 1.847, 6.362], [1.105, 8.201, 9.469], [5.733, 1.923, 9.025], [2.826, 5.511, 14.704], [9.48, 2.924, 5.731], [9.494, 8.159, 6.302], [8.336, 3.964, 6.358], [2.964, 9.91, 11.601], [6.788, 7.422, 6.072], [2.557, 3.874, 15.178], [6.868, 1.253, 9.881], [5.191, 9.021, 16.436], [6.843, 3.628, 5.783], [4.182, 10.294, 10.629], [9.482, 7.621, 11.874], [3.621, 2.647, 15.171], [7.709, 6.882, 16.721], [1.295, 4.014, 11.865], [8.656, 5.58, 6.254], [8.655, 8.271, 13.285], [0.212, 9.227, 6.653], [10.476, 3.285, 11.255], [4.4, 2.756, 8.63], [10.67, 1.78, 10.803], [8.275, 7.118, 6.734], [5.484, 9.295, 10.454], [1.704, 9.229, 10.694], [4.267, 8.167, 5.291], [3.259, 9.254, 6.041], [3.869, 7.798, 8.409], [1.657, 8.867, 5.93], [5.261, 3.991, 6.044], [9.406, 3.647, 12.407], [6.104, 8.89, 11.845], [0.184, 10.034, 13.582], [4.216, 2.88, 5.419], [4.603, 2.771, 12.551], [6.16, 2.82, 12.453], [1.804, 6.672, 15.389], [3.579, 3.207, 9.879], [1.594, 2.156, 5.813], [10.28, 0.24, 6.166], [2.362, 7.375, 8.837], [4.889, 8.023, 9.646], [2.243, 0.666, 12.357], [8.092, 7.309, 8.354], [8.365, 1.542, 9.364], [6.865, 2.421, 13.866], [6.631, 1.217, 16.093], [3.715, 9.208, 7.612], [7.43, 5.593, 12.73], [6.691, 10.117, 9.686], [5.203, 6.975, 5.97], [1.605, 0.285, 16.097], [8.313, 3.641, 7.939], [9.362, 9.11, 11.151], [9.29, 9.472, 14.242], [0.012, 2.103, 7.964], [10.476, 7.201, 10.051], [4.516, 6.73, 7.41], [3.172, 1.799, 6.09], [5.078, 5.465, 5.344], [3.427, 1.845, 7.701], [1.117, 3.526, 14.646], [9.798, 3.981, 9.852], [3.462, 0.288, 5.534], [4.916, 3.97, 7.657], [4.093, 10.266, 16.334], [6.798, 1.648, 11.44], [9.313, 2.744, 8.832], [7.704, 1.507, 14.846], [0.502, 9.185, 8.272], [9.365, 8.78, 15.65], [4.427, 3.839, 20.785], [1.95, 2.084, 22.542], [4.759, 5.589, 22.596], [10.009, 2.082, 22.597], [1.95, 5.586, 22.543], [5.874, 8.701, 15.016], [9.352, 5.678, 17.034], [3.316, 9.086, 21.07], [7.199, 9.088, 22.541], [5.904, 7.335, 22.171], [0.652, 3.831, 22.172], [4.426, 0.337, 20.786], [1.899, 7.337, 20.584], [0.652, 7.332, 22.171], [10.654, 6.751, 12.617], [8.35, 2.289, 18.96], [0.655, 0.332, 22.172], [8.567, 9.085, 21.069], [10.589, 4.175, 17.732], [8.145, 3.946, 16.975], [9.679, 0.333, 20.784], [4.793, 1.97, 16.674], [7.149, 7.332, 20.584], [0.307, 6.002, 15.434], [1.95, 9.084, 22.542], [0.736, 9.376, 18.381], [7.201, 5.588, 22.544], [8.118, 0.117, 14.056], [3.149, 9.073, 18.912], [6.835, 3.889, 18.466], [8.288, 6.442, 11.474], [5.909, 1.962, 18.447], [1.674, 7.622, 18.58], [1.79, 3.552, 18.491], [3.315, 5.588, 21.07], [5.902, 0.335, 22.172], [4.758, 9.085, 22.596], [7.197, 2.084, 22.541], [4.183, 5.626, 17.399], [10.489, 4.91, 13.472], [10.01, 5.583, 22.594], [1.899, 3.835, 20.586], [8.204, 8.945, 18.988], [8.566, 2.082, 21.07], [8.566, 5.583, 21.069], [4.756, 2.089, 22.598], [10.376, 7.055, 17.982], [3.284, 2.016, 18.377], [8.244, 5.647, 18.926], [9.677, 3.831, 20.786], [5.678, 5.658, 18.772], [3.316, 2.088, 21.069], [7.149, 0.334, 20.585], [0.772, 1.81, 18.275], [5.901, 3.836, 22.173], [9.542, 2.343, 17.245], [7.146, 3.837, 20.586], [4.965, 7.47, 17.072], [1.899, 0.338, 20.585], [9.677, 7.334, 20.782], [6.847, 7.357, 18.439], [2.466, 6.883, 16.867], [2.901, 5.531, 18.979], [7.302, 0.414, 18.444], [5.291, 3.947, 16.96], [4.428, 7.337, 20.783], [10.009, 9.083, 22.596], [2.128, 0.223, 18.013], [8.931, 0.413, 17.4], [2.035, 10.055, 14.364], [6.171, 9.394, 17.703], [7.611, 9.838, 12.242], [9.57, 9.024, 17.526], [6.307, 6.522, 13.419], [7.52, 7.382, 14.792], [8.986, 5.951, 9.568], [8.424, 8.934, 9.374], [0.225, 10.53, 11.555], [6.787, 4.286, 12.039], [2.96, 2.823, 11.606], [1.897, 8.149, 14.792], [5.151, 8.093, 13.273], [2.642, 4.222, 16.808], [9.092, 2.138, 15.331], [3.425, 9.056, 12.903], [8.526, 5.494, 13.973]]}, "run_times": ["melt and quench of 2 cells with the learned potential PET-MAD, 64 runs (159 atoms): 2,486 to 4,878 s each on 4 vCPUs (AMD EPYC, Intel Xeon).", "r²SCAN relaxation, 127 runs (159 atoms): 87 to 1,360 s each on 16 vCPUs (AMD EPYC, Intel Xeon).", "HSE06 single point, 4 runs (159 atoms): 569 to 758 s each on 16 vCPUs (Intel Xeon)."]}